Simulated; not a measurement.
{"material": "amorphous Ge₃₅As₃₃Se₃₂", "nominal_atomic_percent": {"As": 33.0, "Ge": 35.0, "Se": 32.0}, "how_its_cells_were_made": "A learned potential (a NEP) cooled 6 melts of about 100 atoms (starting temperature 1200 K) at 0.7 K/ps, under 0.3 GPa, and another, PET-MAD, annealed them. VASP, in r²SCAN+rVV10 without spin, then relaxed each glass's atoms and volume at 0 K. The melts were cooled under a load, which was chosen to bring six trial glasses near their measured densities. So fast a quench leaves more disorder than a real glass has, and the composition may really crystallise or unmix.", "cell": "Number 5 of 6. One cell's values scatter about the glass's.", "atoms_in_the_cell": {"As": 32, "Ge": 34, "Se": 31}, "structure": {"method": "A learned potential's quench, last relaxed in r²SCAN+rVV10 by our DFT code.", "cubic_cell_side_angstrom": 13.571, "positions_angstrom": {"As": [[8.53, 7.0, 7.68], [9.58, 9.32, 0.41], [1.91, 1.91, 6.42], [7.04, 8.89, 3.74], [0.19, 11.96, 6.36], [5.62, 1.21, 7.71], [12.59, 8.29, 2.83], [9.5, 12.75, 4.99], [6.36, 5.89, 8.24], [6.94, 6.43, 4.14], [3.12, 7.54, 5.61], [3.01, 8.48, 12.18], [6.96, 9.45, 6.1], [5.15, 7.38, 9.83], [0.68, 5.04, 5.42], [1.66, 10.26, 4.1], [1.8, 13.37, 7.72], [0.14, 4.28, 3.17], [8.78, 5.64, 5.59], [4.88, 1.03, 0.9], [12.41, 10.76, 2.85], [4.99, 4.12, 5.45], [5.57, 9.6, 8.77], [6.45, 11.28, 12.61], [2.19, 7.72, 7.91], [2.67, 10.58, 10.84], [2.23, 0.58, 4.09], [3.13, 10.02, 8.42], [7.61, 2.54, 8.01], [1.5, 8.33, 2.56], [8.39, 10.41, 2.26], [3.86, 9.83, 5.24]], "Ge": [[9.51, 0.46, 7.93], [6.18, 2.7, 2.2], [10.21, 10.69, 3.93], [7.48, 11.82, 6.19], [5.32, 6.54, 6.06], [5.42, 5.49, 0.27], [11.93, 2.36, 10.5], [0.13, 3.7, 12.97], [1.47, 9.41, 0.32], [4.69, 9.39, 2.92], [1.92, 2.66, 2.78], [2.54, 12.07, 2.61], [0.67, 6.26, 10.91], [4.73, 9.52, 0.24], [10.64, 12.05, 11.11], [11.64, 10.65, 0.54], [11.2, 6.09, 12.91], [7.8, 13.34, 3.18], [5.07, 11.26, 10.57], [5.18, 0.13, 9.93], [7.2, 7.37, 11.17], [12.0, 12.78, 8.06], [13.43, 0.18, 4.73], [7.43, 3.51, 5.77], [9.84, 5.64, 9.39], [8.09, 2.19, 3.77], [4.17, 3.8, 3.11], [0.17, 3.44, 7.32], [8.78, 10.66, 12.07], [12.43, 8.05, 5.28], [6.83, 0.03, 13.35], [3.86, 2.93, 7.29], [11.85, 2.66, 3.55], [4.65, 2.33, 12.34]], "Se": [[3.97, 5.97, 2.09], [3.19, 1.1, 10.92], [3.27, 4.69, 8.62], [4.3, 4.69, 11.9], [10.36, 9.15, 5.76], [12.91, 9.09, 12.82], [5.5, 13.34, 5.77], [12.12, 1.97, 5.9], [0.83, 3.76, 10.71], [7.31, 4.18, 0.71], [7.95, 12.18, 8.48], [0.18, 0.42, 9.39], [0.03, 8.69, 7.32], [1.83, 11.76, 0.36], [0.25, 6.01, 13.48], [10.63, 3.55, 8.69], [6.78, 1.49, 11.29], [11.3, 3.42, 12.88], [11.73, 10.78, 9.44], [11.66, 6.84, 10.5], [8.64, 9.03, 10.32], [8.91, 0.06, 0.89], [11.98, 12.7, 12.96], [6.56, 7.65, 13.54], [8.33, 5.26, 11.25], [4.97, 11.84, 2.72], [9.84, 0.63, 10.48], [9.82, 3.67, 2.86], [12.09, 0.41, 2.74], [1.57, 2.09, 0.45], [11.94, 5.76, 5.57]]}}, "density": {"method": "The volume that VASP's r²SCAN+rVV10 gave after the learned potential's quench.", "known_error": "It was about 4% under the measured density in 32 chalcogenide glasses and films.", "g_per_cm3": 4.86}, "thermal_conductivity": {"method": "Calculated by the harmonic theory of Allen and Feldman, in r²SCAN+rVV10 without spin, by our plane-wave PAW DFT code. That relaxed the cell's atoms again at its volume, to 0.003 eV/Å, and found its force constants by perturbation theory, at 300 eV and Γ. They were interpolated to 4×4×4 wavevectors. The long-ranged forces of the Born charges are left out in this cell, where the filled and empty levels at that k-point, which may be a defect's, lie within 0.5 eV, and the levels there are smeared by 0.05 eV. A mode's diffusivity sums its couplings to the others by the heat flux, and we gave that sum's delta function a Gaussian's standard deviation of 0.46 meV, which is four spacings of the lower half of the modes. The modes have Bose–Einstein statistics, and the structure is frozen at every temperature. Anharmonicity, the long free paths of sound waves, any electrons' heat and a film's interfaces are left out.", "known_error": "It usually reads low, and it failed its check on changes. For about 35 chalcogenide glasses and films at room temperature, it gave a median of about 0.75 of the measured value, and 0.6 to 1.15 for eight in ten. Most bulk selenides read about 0.7, as did Ge₂Sb₂Te₅, the best-measured film, while one laboratory's films and two Te-rich glasses mostly read high. It followed the changes among bulk Ge–Ga–Se glasses, but among like tellurides it did worse than assuming none. Other temperatures are unchecked, and many such glasses soften or crystallise below 600 K.", "at_300_k_w_per_m_k": 0.202, "along_x_y_and_z_at_300_k_w_per_m_k": [0.207, 0.186, 0.214], "by_temperature_w_per_m_k": {"100 K": 0.179, "150 K": 0.193, "200 K": 0.198, "250 K": 0.201, "300 K": 0.202, "400 K": 0.204, "500 K": 0.205, "600 K": 0.205}}, "run_times": ["r²SCAN+rVV10 relaxation, perturbation theory and Allen–Feldman sums in our DFT code (97 atoms): 684 s on 16 vCPUs (AMD EPYC)."]}